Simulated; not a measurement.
{"formula": "V4O7F5", "space_group": "P1", "property": "effective masses", "method": {"name": "r²SCAN+U without spin–orbit coupling or phonons, as the bare bands' conductivity masses, averaged over each edge's carriers at 300 K", "program": "The DFT code and BoltzTraP2 26.3.1"}, "notes": ["A carrier's mass is the harmonic mean over directions.", "The distance to the next band is the least at one k-point, among the states within 0.1 eV of the edge.", "The moments are held in their order, which a real crystal may have lost at 300 K. Another order, even of nearly the same energy, can halve or double a heavy mass.", "Values are capped at 50 mₑ. A heavier mass is only rough, and the interpolation's noise can make it far too light.", "These masses can depend strongly on the U, and with the same U two codes differed by a quarter in one of our tests. Real carriers in such a crystal may hop as small polarons, which are left out.", "The remaining notes are on the crystal's structure and ground state.", "r²SCAN+U can choose the wrong magnetic order, or give one to a crystal that really has none.", "A U can give moments to a compound with one d electron that really has none, as it does the metal SrVO₃, and VO₂, whose ions really pair."], "caution": "Some of these results are doubtful; see the notes after them.", "structure": {"cell": {"a": 5.079, "b": 5.246, "c": 7.289, "alpha": 93.12, "beta": 90.36, "gamma": 90.22}, "sites": [["V", "1a", 0, 0, 0], ["V", "1a", 0.0077, 0.9885, 0.5118], ["V", "1a", 0.4973, 0.4892, 0.0225], ["V", "1a", 0.5709, 0.4863, 0.5179], ["O", "1a", 0.3317, 0.2329, 0.9554], ["O", "1a", 0.4446, 0.5233, 0.2411], ["O", "1a", 0.6259, 0.5128, 0.7363], ["O", "1a", 0.7475, 0.82, 0.0307], ["O", "1a", 0.7523, 0.2323, 0.4483], ["O", "1a", 0.8264, 0.7333, 0.4496], ["O", "1a", 0.9591, 0.0202, 0.735], ["F", "1a", 0.1313, 0.0226, 0.2479], ["F", "1a", 0.2453, 0.3274, 0.5328], ["F", "1a", 0.2484, 0.7254, 0.9413], ["F", "1a", 0.3337, 0.8272, 0.5324], ["F", "1a", 0.8326, 0.3308, 0.0443]], "relaxed_in": "r²SCAN+U (U = 1 eV on V)", "starting_structure": "a calculated one from the Materials Project"}, "values": {"electron_mass_mₑ": 2.7, "electron_masses_by_direction_mₑ": {"along b": 0.95, "along a": 15, "normal to the ab plane": "over 50"}, "electron_density_of_states_mass_mₑ": 6.1, "effective_density_of_conduction_states_at_300_K_per_cm3": 3.8e+20, "distance_to_the_next_conduction_band_of_its_spin_eV": 0.06, "hole_mass_mₑ": "over 50", "hole_masses_by_direction_mₑ": {"at 3° from [1−10]": "over 50", "at 5° from the normal to the ab plane": "over 50", "at 4° from [110]": "over 50"}, "hole_density_of_states_mass_mₑ": 30, "effective_density_of_valence_states_at_300_K_per_cm3": 4.2e+21, "distance_to_the_next_valence_band_of_its_spin_eV": 1.15}, "ground_state": {"method": "r²SCAN+U", "program": "dft", "energy_above_hull_meV_per_atom": 17, "magnetic_order": "antiferromagnetic"}, "notes_on_the_results": {"notes": ["Electrons: 0.95 mₑ along b, 15.1 along a and 28000 normal to the ab plane, with a harmonic mean of 2.69. Their density-of-states mass, with all bands and valleys, is 6.13 mₑ. At the edge's own wavevector, the next band of its spin lies 0.06 eV higher. Among the states within 0.1 eV of the edge, that vertical distance is no smaller.", "Holes: 630 mₑ at 3° from [1−10], 1600 at 5° from the normal to the ab plane and 4200 at 4° from [110], with a harmonic mean of 1200. Their density-of-states mass, with all bands and valleys, is 30.2 mₑ. At the edge's own wavevector, the next band of its spin lies 1.16 eV lower. Among the states within 0.1 eV of the edge, that vertical distance falls to about 1.15 eV.", "The gap of these bands, 1.21 eV, is well under HSE06's, 2.53, but HSE06 can overstate the gaps of such compounds, so either may be the nearer.", "The magnetic cell is twice as large as the crystal's primitive cell. That folds the bands, so the next band can be the same one, brought from another wavevector.", "The remaining notes are on the crystal's structure and ground state.", "Another structure of this formula, one from the Materials Project in space group P1 too but with its atoms arranged differently, lies 6 meV per atom below the crystal."], "on_the_method": {"known_error": "We have no test on magnets or on bands as narrow as its holes', whose masses depend strongly on the functional and the U, and whose real carriers often hop as small polarons."}}, "run_times": {"this_property": ["r²SCAN+U single point with band energies, 6 runs (32 atoms, 96 k-points, spin-polarised): from 76 s (bands at 68 k-points) to 3.6 min (bands at 320 k-points) on 16 vCPUs, summing to 15 min.", "BoltzTraP2, band interpolation and Boltzmann transport (32 atoms, 6 bands, 540 irreducible k-points): 7 s on 4 vCPUs (AMD EPYC).", "Together these used 4.1 vCPU-hours."]}}